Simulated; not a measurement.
{"material": "amorphous SiO₂/largely crystalline HfO₂ with an oxide layer of 75% Ba and 25% W", "family": "dipole layers between amorphous silica and largely crystalline hafnia", "design": {"dopant": "W", "codopant": "Ba", "share": 75}, "added_cations_1e14_per_cm2": {"Ba": 5.44, "W": 1.81}, "method": "Learned potentials made this structure. NEP89 quenched the two films, and PET-MAD relaxed them, and then, with every mass set to 25 u, melted the middle of the stack at 5000 K, held it at 3200 K for 4.5 ps, cooled it to 1400 K in 9 ps and then to 100 K, and relaxed it. r²SCAN at 500 eV (PAW, Γ point, dipole correction) then relaxed it for up to 12 steps, towards 0.12 eV/Å. Atoms tagged 0 stayed where the potentials put them, and those tagged 2 moved as one body. The undoped stacks' and crystalline oxides' values were calculated beforehand in the DFT code, with the same PAW files. A threshold shift is the vacuum step of a blank, which is the same stack with a layer of HfO₂, less this stack's.", "check_against_measurements": "This method missed its check: for six elements, differences between mean shifts were 0.32 V off, where 0.25 was allowed and predicting no change gives 0.44. That supports a large change's direction, and not its size. The other quantities are unchecked. No measured shift was compared for Ba. No measured shift was compared for W.", "limits": "There is no silicon channel, gate metal or fixed charge, and the layer was put at the interface by hand. The potentials have no explicit long-range electrostatics. PET-MAD's energies favour large dipoles more than r²SCAN's do, so it probably exaggerates differences between layers. The slab's free faces can set its gap. The melt's height is fixed by an assumed volume for each oxide, which the added thickness mostly repeats.", "note": "This is one small glass. Its step scatters from glass to glass by 0.6 to 1.2 V, depending on the layer, so only the mean of many is a prediction. A state's shares are as the DFT code divides it among the atoms, and another division would give other shares.", "zero_of_the_shifts": "The blank only adds HfO₂ to HfO₂, which should shift nothing, yet its vacuum step lies 0.26 ± 0.05 V from that of the stack with no layer, for an unknown cause. So the zero of these shifts is unsure by about that much, and those from the blank were mostly more negative than the measured ones.", "threshold_shift_of_all_cells_V": {"mean": -1.109, "standard_error": 0.077, "cells": 126, "mean_from_the_stack_with_no_layer": -0.844}, "r2SCAN": {"vacuum_step_hafnia_less_silica_eV": 1.158, "slab_gap_eV": 2.969, "highest_filled_state_shares": {"O": 0.95, "Si": 0.0, "Hf": 0.05, "Ba": 0.0, "W": 0.0}, "lowest_empty_state_shares": {"O": 0.76, "Si": 0.21, "Hf": 0.0, "Ba": 0.03, "W": 0.0}, "threshold_shift_V": -3.157, "largest_force_left_eV_per_angstrom": 0.216, "dopants": {"Ba": {"effective_coordination_number": 6.05, "oxygen_bond_angstrom": 2.694, "share_of_its_oxygens_on_Si": 0.19, "share_of_its_oxygens_on_Hf": 0.68}, "W": {"effective_coordination_number": 4.23, "oxygen_bond_angstrom": 1.811, "share_of_its_oxygens_on_Si": 0.0, "share_of_its_oxygens_on_Hf": 0.56}}, "Si_O_Si_bridges": 47, "oxygens_on_one_Si": 2, "O_O_bonds": 0}, "HSE06_on_that_structure": {"vacuum_step_hafnia_less_silica_eV": 1.139, "slab_gap_eV": 3.916}, "structure_from_the_learned_potentials": {"cell_angstrom": [10.5, 10.5, 30.0], "elements": "O O O O Si O O Si O O O Si O O Si O O Si O O O O O O O O O O Si O Si O Si O O Si O Si O O O O Si O Si O O Si O O Si Si Si O O Si O O O O O Si Si O Si Si O Si Si Si O O O O O O O O O O O Hf Hf O Hf Hf O O O O O O O O O O O O O Hf O Hf O Hf O O O Hf O O O O Hf O O O O O Hf O Hf O Hf Hf Hf Hf Hf Hf Hf Hf O O O Hf Hf O O Hf O O O Hf O Hf Ba O O O W O O O Ba O O O Ba O Ba Ba Ba O W O", "tags": "10111101010011110011001101001001100010001001010101010111000000010100100111211111222121211122212122222212121112221111221211211111212212222222111211111111111111111111", "positions_angstrom": [[1.248, 1.909, 9.904], [8.316, 8.392, 5.414], [4.024, 4.088, 11.587], [0.871, 0.197, 11.975], [1.297, 1.7, 11.502], [8.762, 4.464, 12.354], [6.318, 6.711, 5.235], [4.151, 2.488, 11.321], [1.421, 1.264, 5.489], [6.504, 0.435, 10.298], [6.534, 1.057, 5.914], [5.37, 5.598, 5.927], [4.402, 9.453, 10.273], [4.604, 5.201, 9.481], [8.963, 7.576, 10.814], [0.165, 2.737, 12.052], [9.181, 1.003, 5.555], [1.27, 0.757, 8.786], [9.674, 0.013, 21.182], [8.196, 1.988, 11.555], [0.269, 9.429, 5.69], [5.67, 9.144, 5.722], [8.154, 7.093, 12.147], [3.221, 7.399, 9.125], [2.613, 5.385, 7.53], [6.354, 5.235, 11.698], [7.86, 4.992, 8.091], [8.038, 2.604, 7.272], [4.872, 5.389, 11.063], [3.978, 0.631, 5.69], [2.709, 4.539, 6.146], [9.294, 6.253, 9.956], [3.617, 8.07, 10.558], [3.137, 3.019, 6.443], [5.168, 0.045, 7.987], [8.206, 8.943, 8.314], [1.158, 9.831, 9.557], [0.126, 0.5, 6.073], [1.202, 4.577, 5.554], [2.591, 0.856, 7.859], [2.79, 1.958, 12.075], [9.595, 8.329, 7.735], [6.825, 8.054, 5.996], [4.382, 6.908, 11.426], [2.78, 1.459, 6.358], [4.227, 1.658, 9.919], [8.992, 4.563, 5.752], [7.631, 5.613, 12.664], [10.44, 6.802, 5.761], [5.573, 2.118, 12.023], [10.389, 5.257, 6.234], [1.013, 9.318, 11.088], [3.793, 6.082, 8.371], [10.268, 8.351, 11.376], [9.389, 3.656, 9.888], [6.867, 1.057, 11.765], [3.939, 5.173, 5.258], [8.042, 10.459, 7.748], [7.034, 8.044, 7.625], [0.086, 0.824, 7.685], [4.993, 6.322, 7.327], [9.786, 8.22, 6.12], [7.77, 4.099, 6.742], [8.174, 8.679, 9.912], [9.235, 4.966, 8.961], [5.063, 0.266, 9.571], [6.305, 4.276, 6.083], [5.329, 0.082, 6.364], [9.201, 3.224, 11.424], [7.97, 1.132, 6.637], [10.423, 5.112, 7.869], [2.331, 8.472, 11.454], [4.011, 1.676, 18.464], [9.62, 3.219, 21.008], [5.643, 7.11, 24.711], [5.852, 2.853, 19.848], [4.176, 3.953, 21.179], [7.649, 4.876, 20.238], [7.346, 0.86, 20.316], [9.939, 4.757, 15.691], [8.406, 1.859, 22.948], [1.686, 8.856, 24.337], [4.272, 0.107, 23.238], [9.397, 1.702, 18.819], [9.52, 3.609, 23.238], [5.746, 5.613, 20.573], [5.684, 5.354, 22.755], [8.085, 2.708, 15.462], [6.039, 1.491, 16.921], [7.593, 3.36, 17.949], [8.085, 7.105, 24.763], [2.833, 0.106, 24.762], [3.157, 5.357, 22.949], [2.04, 2.532, 20.236], [0.392, 7.109, 24.709], [3.477, 0.516, 16.315], [5.643, 3.606, 24.712], [0.436, 8.855, 22.752], [2.834, 3.606, 24.765], [1.685, 5.356, 24.337], [8.085, 0.106, 24.761], [6.938, 8.856, 24.338], [1.889, 7.83, 20.216], [1.686, 1.854, 24.337], [9.764, 6.984, 21.103], [0.434, 5.357, 22.751], [5.494, 9.407, 19.342], [0.215, 8.802, 20.636], [4.367, 7.09, 21.012], [3.156, 1.858, 22.948], [8.408, 8.856, 22.948], [8.405, 5.358, 22.947], [7.742, 4.59, 16.068], [1.233, 10.358, 19.694], [6.992, 7.362, 20.061], [5.171, 5.279, 18.733], [8.084, 3.608, 24.765], [5.684, 1.848, 22.755], [5.421, 3.358, 17.962], [0.433, 1.848, 22.753], [3.97, 2.04, 20.482], [9.38, 0.374, 15.945], [6.936, 1.855, 24.339], [3.641, 8.828, 20.133], [5.097, 10.103, 17.444], [7.926, 2.754, 19.963], [0.306, 1.57, 20.409], [8.168, 1.355, 17.138], [4.271, 3.608, 23.241], [7.451, 9.536, 19.692], [2.834, 7.106, 24.762], [5.684, 8.854, 22.755], [5.524, 8.832, 16.056], [9.522, 0.108, 23.236], [6.937, 5.356, 24.339], [3.156, 8.857, 22.948], [0.393, 3.608, 24.707], [4.272, 7.108, 23.238], [5.644, 0.108, 24.711], [0.393, 0.107, 24.709], [9.28, 8.57, 19.158], [8.662, 6.472, 19.457], [3.448, 8.884, 18.116], [9.522, 7.107, 23.236], [4.294, 6.6, 16.706], [8.324, 6.064, 17.364], [3.896, 0.118, 21.104], [1.733, 6.283, 16.303], [2.788, 2.185, 16.811], [6.959, 0.181, 13.066], [2.717, 2.702, 15.104], [3.406, 3.816, 17.404], [7.81, 8.889, 14.924], [7.407, 5.67, 14.244], [5.783, 4.326, 16.128], [0.116, 5.98, 18.497], [1.815, 5.221, 20.532], [10.005, 7.751, 16.033], [0.989, 9.65, 17.266], [10.498, 2.336, 14.722], [5.418, 2.087, 14.588], [7.388, 10.041, 17.751], [0.014, 6.174, 16.681], [1.096, 1.916, 17.185]]}, "structure_after_r2SCAN": {"cell_angstrom": [10.5, 10.5, 30.0], "elements": "O O O O Si O O Si O O O Si O O Si O O Si O O O O O O O O O O Si O Si O Si O O Si O Si O O O O Si O Si O O Si O O Si Si Si O O Si O O O O O Si Si O Si Si O Si Si Si O O O O O O O O O O O Hf Hf O Hf Hf O O O O O O O O O O O O O Hf O Hf O Hf O O O Hf O O O O Hf O O O O O Hf O Hf O Hf Hf Hf Hf Hf Hf Hf Hf O O O Hf Hf O O Hf O O O Hf O Hf Ba O O O W O O O Ba O O O Ba O Ba Ba Ba O W O", "tags": "10111101010011110011001101001001100010001001010101010111000000010100100111211111222121211122212122222212121112221111221211211111212212222222111211111111111111111111", "positions_angstrom": [[1.192, 1.881, 9.928], [8.316, 8.392, 5.414], [4.121, 3.993, 11.623], [0.814, 0.168, 11.942], [1.186, 1.702, 11.551], [8.719, 4.539, 12.415], [6.318, 6.711, 5.235], [4.116, 2.361, 11.398], [1.421, 1.264, 5.489], [6.509, 0.505, 10.323], [6.534, 1.057, 5.914], [5.37, 5.598, 5.927], [4.494, 9.384, 10.263], [4.52, 5.12, 9.453], [8.949, 7.581, 10.806], [0.02, 2.71, 12.062], [9.181, 1.003, 5.555], [1.27, 0.757, 8.786], [8.61, 0.552, 21.265], [7.988, 2.144, 11.659], [0.269, 9.429, 5.69], [5.67, 9.144, 5.722], [8.105, 7.114, 12.1], [3.243, 7.398, 9.12], [2.613, 5.385, 7.53], [6.404, 5.215, 11.491], [7.86, 4.992, 8.091], [8.038, 2.604, 7.272], [4.873, 5.321, 11.013], [3.978, 0.631, 5.69], [2.709, 4.539, 6.146], [9.269, 6.269, 9.917], [3.641, 8.046, 10.565], [3.137, 3.019, 6.443], [5.168, 0.045, 7.987], [8.206, 8.943, 8.314], [1.192, 9.813, 9.525], [0.126, 0.5, 6.073], [1.202, 4.577, 5.554], [2.591, 0.856, 7.859], [2.683, 1.998, 12.09], [9.595, 8.329, 7.735], [6.825, 8.054, 5.996], [4.348, 6.825, 11.407], [2.78, 1.459, 6.358], [4.197, 1.59, 9.969], [8.992, 4.563, 5.752], [7.523, 5.672, 12.623], [10.44, 6.802, 5.761], [5.399, 1.857, 12.253], [10.389, 5.257, 6.234], [1.022, 9.308, 11.064], [3.793, 6.082, 8.371], [10.314, 8.288, 11.296], [9.318, 3.67, 9.912], [6.816, 1.006, 11.874], [3.939, 5.173, 5.258], [8.042, 10.459, 7.748], [7.034, 8.044, 7.625], [0.086, 0.824, 7.685], [4.993, 6.322, 7.327], [9.786, 8.22, 6.12], [7.77, 4.099, 6.742], [8.173, 8.699, 9.901], [9.235, 4.966, 8.961], [5.096, 0.242, 9.594], [6.305, 4.276, 6.083], [5.329, 0.082, 6.364], [9.087, 3.277, 11.46], [7.97, 1.132, 6.637], [10.423, 5.112, 7.869], [2.369, 8.5, 11.449], [2.876, 2.406, 18.448], [8.536, 3.775, 21.102], [4.58, 7.658, 24.804], [4.802, 3.334, 19.81], [3.185, 4.494, 21.247], [6.53, 5.413, 20.265], [6.325, 1.418, 20.466], [9.124, 5.124, 15.93], [7.343, 2.407, 23.041], [0.623, 9.404, 24.43], [3.209, 0.655, 23.331], [8.361, 2.257, 18.894], [8.457, 4.157, 23.33], [4.624, 6.068, 20.666], [4.621, 5.902, 22.848], [7.102, 3.159, 15.512], [4.968, 2.04, 16.822], [6.593, 3.882, 17.972], [7.022, 7.653, 24.856], [1.771, 0.655, 24.854], [2.094, 5.905, 23.042], [0.98, 3.127, 20.347], [-0.67, 7.657, 24.802], [2.409, 0.827, 16.446], [4.58, 4.154, 24.805], [-0.627, 9.403, 22.845], [1.771, 4.154, 24.858], [0.622, 5.904, 24.43], [7.022, 0.654, 24.854], [5.875, 9.404, 24.431], [0.859, 8.438, 20.278], [0.623, 2.403, 24.43], [8.698, 7.548, 21.193], [-0.629, 5.905, 22.844], [4.486, 10.049, 19.452], [-0.826, 9.361, 20.743], [3.317, 7.602, 21.085], [2.094, 2.406, 23.041], [7.345, 9.404, 23.041], [7.342, 5.906, 23.04], [6.967, 5.068, 16.198], [0.182, 10.954, 19.82], [5.936, 7.935, 20.107], [3.962, 5.712, 18.811], [7.022, 4.156, 24.858], [4.621, 2.397, 22.848], [4.432, 3.906, 17.936], [-0.63, 2.396, 22.846], [2.908, 2.6, 20.495], [8.424, 0.839, 16.125], [5.874, 2.403, 24.432], [2.663, 9.37, 20.242], [4.132, 10.602, 17.499], [6.885, 3.281, 20.04], [-0.736, 2.14, 20.544], [7.154, 1.87, 17.204], [3.208, 4.156, 23.334], [6.441, 10.098, 19.823], [1.771, 7.654, 24.855], [4.622, 9.403, 22.848], [4.621, 9.308, 16.181], [8.459, 0.656, 23.329], [5.874, 5.905, 24.432], [2.094, 9.405, 23.041], [-0.669, 4.157, 24.8], [3.209, 7.657, 23.331], [4.581, 0.656, 24.804], [-0.67, 0.655, 24.802], [8.254, 9.115, 19.227], [7.599, 7.037, 19.567], [2.506, 9.358, 18.223], [8.459, 7.656, 23.329], [3.371, 7.162, 16.79], [7.425, 6.634, 17.415], [2.833, 0.695, 21.165], [0.904, 6.49, 16.708], [1.847, 2.564, 16.607], [7.149, -0.021, 12.989], [1.634, 2.746, 14.825], [2.755, 4.176, 16.684], [7.055, 9.24, 15.331], [6.968, 5.742, 14.104], [5.019, 5.121, 16.153], [-0.923, 6.417, 18.735], [0.783, 5.811, 20.677], [9.334, 8.151, 16.186], [0.035, 10.19, 17.456], [9.462, 2.675, 14.704], [4.505, 3.174, 14.548], [6.352, 10.621, 17.862], [-0.831, 6.559, 16.925], [0.168, 2.532, 17.123]]}, "run_times": ["melt and quench of 2 cells with the learned potential PET-MAD, 64 runs (164 atoms): 1,806 to 5,911 s each on 4 vCPUs (AMD EPYC, Intel Xeon).", "r²SCAN relaxation, 127 runs (164 atoms): 127 to 850 s each on 16 vCPUs (AMD EPYC, Intel Xeon).", "HSE06 single point, 4 runs (164 atoms): 457 to 719 s each on 16 vCPUs (AMD EPYC)."]}